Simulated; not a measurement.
{"material": "amorphous Hf₀.₇Sc₀.₃O₁.₈₅ on 4H-SiC", "family": "amorphous insulators on GaN and silicon carbide", "design": {"channel": "4H-SiC", "host": "Hf", "guest": "Sc", "share": 0.3, "nitrogen": 0}, "what": "one periodic stack of amorphous Hf₀.₇Sc₀.₃O₁.₈₅ and 4H-SiC(0001), with two interfaces", "formula": "Hf23Sc10C120H24O73Si120", "method": "Quenched from the melt with the learned potential PET-MAD, and partly relaxed in r²SCAN with the channel's inner planes held. The barriers use this stack's line-up, HSE06 edges for the channel, and dielectric-dependent PBE0 edges for the vibrating glass. The channel is two mirrored halves, whose backs are capped with hydrogen and face each other across a gap.", "check_against_measurements": {"summary": "Barriers for holes were compared with 18 photoemission values from three groups, mostly of simple oxides on GaN. A change of insulator within one group's values was 0.63 eV off, against 1.03 eV for predicting no change, but among the metal oxides alone it was hardly better than predicting no change. Barriers for electrons failed the same check (1.6 eV off, no better than no change), and oxynitrides, the interface's own dipole and the other properties are unchecked.", "properties": {"barrier for holes": {"bar": "missed, with an error in a change of 0.63 eV, where 0.5 was allowed and predicting no change gives 1.03", "least_change_taken_as_resolved": "0.65 eV"}}, "failed": {"barrier for electrons": "an error in a change of 1.63 eV, against a bar of 0.50 and 1.60 for predicting no change"}}, "known_limit": "Against 12 measured cases on GaN and SiC, ten of this method's conduction edges were within about 0.8 eV, as often high as low. MgO's was about 3 eV too low, and that of an oxide of Al and Ti 1.5 eV too high. So a change in the barrier for electrons between insulators was no better than predicting none.", "caveats": ["By our own rule, a cell is partly crystallised if its cations' strongest Bragg peak is over half a perfect crystal's. Glassy ones have 0.15 to 0.4 of it, and some lie between.", "The hybrid's gaps of these glasses can miss those of real films by about 2 eV either way. Silica's is 9.9 eV against a measured 8.9 (Afanas'ev and Stesmans, 2000), and MgO's barriers on GaN are 2.3 eV for holes and 0.1 for electrons, against a measured 1.2 and 2.8 (Supardan and colleagues, 2019)."], "against_photoemission": "This very pair wasn't compared. In the check's HfO₂ on 4H-SiC, the insulator's conduction edge over the channel's valence edge is 0.23 eV above one group's measured value, and the barrier for holes is 0.57 eV above one group's measured value. This design may miss by another amount.", "quench_ps": 13.8, "partly_crystallised": false, "strongest_bragg_peak_of_the_cations": 0.283, "barriers_ev": {"electrons": 0.705, "holes": 2.364}, "r2scan_gap_at_one_k_point_ev": 2.642, "largest_force_left_ev_angstrom": 0.246, "structure_from_learned_potential": {"lattice_angstrom": [[9.228, 5.328, 0.0], [-9.228, 5.328, 0.0], [0.0, 0.0, 43.902]], "sites_fractional": [["Si", 0.0037, 0.5038, 0.6241], ["Si", 0.1743, 0.8367, 0.6253], ["Si", 0.0021, 0.0008, 0.6249], ["Si", 0.1713, 0.3352, 0.623], ["Si", 0.335, 0.6684, 0.6231], ["Si", 0.3407, 0.1718, 0.6243], ["Si", 0.502, 0.5051, 0.6232], ["Si", 0.6706, 0.8356, 0.6246], ["Si", 0.5038, 0.0016, 0.6251], ["Si", 0.6728, 0.3363, 0.6235], ["Si", 0.8378, 0.669, 0.6234], ["Si", 0.8403, 0.1729, 0.6255], ["C", 0.1697, 0.6697, 0.6097], ["C", 0.3379, 0.0038, 0.6106], ["C", 0.1704, 0.1672, 0.6102], ["C", 0.3358, 0.5029, 0.6091], ["C", 0.503, 0.8348, 0.6102], ["C", 0.5049, 0.3378, 0.6099], ["C", 0.6705, 0.6692, 0.6097], ["C", 0.8368, 0.0035, 0.6107], ["C", 0.6704, 0.1679, 0.6106], ["C", 0.8373, 0.5024, 0.6094], ["C", 0.0058, 0.8359, 0.6105], ["C", 0.0052, 0.3377, 0.6098], ["Si", 0.1669, 0.6672, 0.5668], ["Si", 0.3338, 0.0005, 0.5672], ["Si", 0.167, 0.1663, 0.567], ["Si", 0.3336, 0.5006, 0.5664], ["Si", 0.5006, 0.8337, 0.567], ["Si", 0.5007, 0.334, 0.5668], ["Si", 0.6672, 0.6671, 0.5668], ["Si", 0.8338, 0.0007, 0.5674], ["Si", 0.6672, 0.1665, 0.5673], ["Si", 0.834, 0.5004, 0.5667], ["Si", 0.0013, 0.8339, 0.5672], ["Si", 0.0006, 0.334, 0.5669], ["C", 0.1667, 0.5, 0.5526], ["C", 0.3333, 0.8333, 0.5526], ["C", 0.1667, 1.0, 0.5526], ["C", 0.3333, 0.3333, 0.5526], ["C", 0.5, 0.6667, 0.5526], ["C", 0.5, 0.1667, 0.5526], ["C", 0.6667, 0.5, 0.5526], ["C", 0.8333, 0.8333, 0.5526], ["C", 0.6667, 1.0, 0.5526], ["C", 0.8333, 0.3333, 0.5526], ["C", 0.0, 0.6667, 0.5526], ["C", 0.0, 0.1667, 0.5526], ["Si", 0.1667, 0.5, 0.5095], ["Si", 0.3333, 0.8333, 0.5095], ["Si", 0.1667, 1.0, 0.5095], ["Si", 0.3333, 0.3333, 0.5095], ["Si", 0.5, 0.6667, 0.5095], ["Si", 0.5, 0.1667, 0.5095], ["Si", 0.6667, 0.5, 0.5095], ["Si", 0.8333, 0.8333, 0.5095], ["Si", 0.6667, 1.0, 0.5095], ["Si", 0.8333, 0.3333, 0.5095], ["Si", 0.0, 0.6667, 0.5095], ["Si", 0.0, 0.1667, 0.5095], ["C", 0.1667, 0.6667, 0.4951], ["C", 0.3333, 0.0, 0.4951], ["C", 0.1667, 0.1667, 0.4951], ["C", 0.3333, 0.5, 0.4951], ["C", 0.5, 0.8333, 0.4951], ["C", 0.5, 0.3333, 0.4951], ["C", 0.6667, 0.6667, 0.4951], ["C", 0.8333, 0.0, 0.4951], ["C", 0.6667, 0.1667, 0.4951], ["C", 0.8333, 0.5, 0.4951], ["C", 0.0, 0.8333, 0.4951], ["C", 0.0, 0.3333, 0.4951], ["Si", 0.1667, 0.6667, 0.4521], ["Si", 0.3333, 0.0, 0.4521], ["Si", 0.1667, 0.1667, 0.4521], ["Si", 0.3333, 0.5, 0.4521], ["Si", 0.5, 0.8333, 0.4521], ["Si", 0.5, 0.3333, 0.4521], ["Si", 0.6667, 0.6667, 0.4521], ["Si", 0.8333, 0.0, 0.4521], ["Si", 0.6667, 0.1667, 0.4521], ["Si", 0.8333, 0.5, 0.4521], ["Si", 0.0, 0.8333, 0.4521], ["Si", 0.0, 0.3333, 0.4521], ["C", 1.0, 0.5, 0.4379], ["C", 0.1667, 0.8333, 0.4379], ["C", 0.0, 0.0, 0.4379], ["C", 0.1667, 0.3333, 0.4379], ["C", 0.3333, 0.6667, 0.4379], ["C", 0.3333, 0.1667, 0.4379], ["C", 0.5, 0.5, 0.4379], ["C", 0.6667, 0.8333, 0.4379], ["C", 0.5, 1.0, 0.4379], ["C", 0.6667, 0.3333, 0.4379], ["C", 0.8333, 0.6667, 0.4379], ["C", 0.8333, 0.1667, 0.4379], ["Si", 1.0, 0.5, 0.3948], ["Si", 0.1667, 0.8333, 0.3948], ["Si", 0.0, 0.0, 0.3948], ["Si", 0.1667, 0.3333, 0.3948], ["Si", 0.3333, 0.6667, 0.3948], ["Si", 0.3333, 0.1667, 0.3948], ["Si", 0.5, 0.5, 0.3948], ["Si", 0.6667, 0.8333, 0.3948], ["Si", 0.5, 1.0, 0.3948], ["Si", 0.6667, 0.3333, 0.3948], ["Si", 0.8333, 0.6667, 0.3948], ["Si", 0.8333, 0.1667, 0.3948], ["C", 0.1667, 0.6667, 0.3804], ["C", 0.3333, 0.0, 0.3804], ["C", 0.1667, 0.1667, 0.3804], ["C", 0.3333, 0.5, 0.3804], ["C", 0.5, 0.8333, 0.3804], ["C", 0.5, 0.3333, 0.3804], ["C", 0.6667, 0.6667, 0.3804], ["C", 0.8333, 0.0, 0.3804], ["C", 0.6667, 0.1667, 0.3804], ["C", 0.8333, 0.5, 0.3804], ["C", 0.0, 0.8333, 0.3804], ["C", 0.0, 0.3333, 0.3804], ["H", 0.1667, 0.6667, 0.3561], ["H", 0.3333, 0.0, 0.3561], ["H", 0.1667, 0.1667, 0.3561], ["H", 0.3333, 0.5, 0.3561], ["H", 0.5, 0.8333, 0.3561], ["H", 0.5, 0.3333, 0.3561], ["H", 0.6667, 0.6667, 0.3561], ["H", 0.8333, 0.0, 0.3561], ["H", 0.6667, 0.1667, 0.3561], ["H", 0.8333, 0.5, 0.3561], ["H", 0.0, 0.8333, 0.3561], ["H", 0.0, 0.3333, 0.3561], ["Si", 0.9947, 0.4985, 0.9998], ["Si", 0.1606, 0.8322, 0.0005], ["Si", 0.991, 0.998, 0.9987], ["Si", 0.1607, 0.335, 0.0005], ["Si", 0.3308, 0.668, 0.001], ["Si", 0.3295, 0.1667, 0.0], ["Si", 0.4957, 0.5006, 0.9992], ["Si", 0.6607, 0.8336, 0.0008], ["Si", 0.4936, 0.9976, 0.9992], ["Si", 0.6614, 0.3312, 0.9991], ["Si", 0.8292, 0.6659, 0.9984], ["Si", 0.8302, 0.1679, 0.9997], ["C", 0.1618, 0.6663, 0.0142], ["C", 0.3283, 0.9991, 0.014], ["C", 0.1612, 0.1658, 0.0129], ["C", 0.3291, 0.4999, 0.0144], ["C", 0.4957, 0.8343, 0.015], ["C", 0.4963, 0.3331, 0.0141], ["C", 0.6634, 0.6666, 0.0135], ["C", 0.8296, 0.001, 0.0144], ["C", 0.6619, 0.1646, 0.0135], ["C", 0.8282, 0.4987, 0.0133], ["C", 0.9957, 0.834, 0.0137], ["C", 0.9953, 0.3332, 0.0147], ["Si", 0.1656, 0.6665, 0.0574], ["Si", 0.3327, 0.9999, 0.0573], ["Si", 0.1656, 0.1663, 0.0569], ["Si", 0.3327, 0.4999, 0.0573], ["Si", 0.4995, 0.8339, 0.0576], ["Si", 0.4996, 0.3334, 0.0571], ["Si", 0.6663, 0.6664, 0.0569], ["Si", 0.833, 0.0004, 0.0573], ["Si", 0.6658, 0.1661, 0.0569], ["Si", 0.8322, 0.4997, 0.0568], ["Si", 0.9991, 0.8336, 0.057], ["Si", 0.9991, 0.3333, 0.0575], ["C", 0.1667, 0.5, 0.0716], ["C", 0.3333, 0.8333, 0.0716], ["C", 0.1667, 1.0, 0.0716], ["C", 0.3333, 0.3333, 0.0716], ["C", 0.5, 0.6667, 0.0716], ["C", 0.5, 0.1667, 0.0716], ["C", 0.6667, 0.5, 0.0716], ["C", 0.8333, 0.8333, 0.0716], ["C", 0.6667, 1.0, 0.0716], ["C", 0.8333, 0.3333, 0.0716], ["C", 0.0, 0.6667, 0.0716], ["C", 0.0, 0.1667, 0.0716], ["Si", 0.1667, 0.5, 0.1147], ["Si", 0.3333, 0.8333, 0.1147], ["Si", 0.1667, 1.0, 0.1147], ["Si", 0.3333, 0.3333, 0.1147], ["Si", 0.5, 0.6667, 0.1147], ["Si", 0.5, 0.1667, 0.1147], ["Si", 0.6667, 0.5, 0.1147], ["Si", 0.8333, 0.8333, 0.1147], ["Si", 0.6667, 1.0, 0.1147], ["Si", 0.8333, 0.3333, 0.1147], ["Si", 0.0, 0.6667, 0.1147], ["Si", 0.0, 0.1667, 0.1147], ["C", 0.1667, 0.6667, 0.1291], ["C", 0.3333, 0.0, 0.1291], ["C", 0.1667, 0.1667, 0.1291], ["C", 0.3333, 0.5, 0.1291], ["C", 0.5, 0.8333, 0.1291], ["C", 0.5, 0.3333, 0.1291], ["C", 0.6667, 0.6667, 0.1291], ["C", 0.8333, 0.0, 0.1291], ["C", 0.6667, 0.1667, 0.1291], ["C", 0.8333, 0.5, 0.1291], ["C", 0.0, 0.8333, 0.1291], ["C", 0.0, 0.3333, 0.1291], ["Si", 0.1667, 0.6667, 0.1721], ["Si", 0.3333, 0.0, 0.1721], ["Si", 0.1667, 0.1667, 0.1721], ["Si", 0.3333, 0.5, 0.1721], ["Si", 0.5, 0.8333, 0.1721], ["Si", 0.5, 0.3333, 0.1721], ["Si", 0.6667, 0.6667, 0.1721], ["Si", 0.8333, 0.0, 0.1721], ["Si", 0.6667, 0.1667, 0.1721], ["Si", 0.8333, 0.5, 0.1721], ["Si", 0.0, 0.8333, 0.1721], ["Si", 0.0, 0.3333, 0.1721], ["C", 1.0, 0.5, 0.1863], ["C", 0.1667, 0.8333, 0.1863], ["C", 0.0, 0.0, 0.1863], ["C", 0.1667, 0.3333, 0.1863], ["C", 0.3333, 0.6667, 0.1863], ["C", 0.3333, 0.1667, 0.1863], ["C", 0.5, 0.5, 0.1863], ["C", 0.6667, 0.8333, 0.1863], ["C", 0.5, 1.0, 0.1863], ["C", 0.6667, 0.3333, 0.1863], ["C", 0.8333, 0.6667, 0.1863], ["C", 0.8333, 0.1667, 0.1863], ["Si", 1.0, 0.5, 0.2294], ["Si", 0.1667, 0.8333, 0.2294], ["Si", 0.0, 0.0, 0.2294], ["Si", 0.1667, 0.3333, 0.2294], ["Si", 0.3333, 0.6667, 0.2294], ["Si", 0.3333, 0.1667, 0.2294], ["Si", 0.5, 0.5, 0.2294], ["Si", 0.6667, 0.8333, 0.2294], ["Si", 0.5, 1.0, 0.2294], ["Si", 0.6667, 0.3333, 0.2294], ["Si", 0.8333, 0.6667, 0.2294], ["Si", 0.8333, 0.1667, 0.2294], ["C", 0.1667, 0.6667, 0.2438], ["C", 0.3333, 0.0, 0.2438], ["C", 0.1667, 0.1667, 0.2438], ["C", 0.3333, 0.5, 0.2438], ["C", 0.5, 0.8333, 0.2438], ["C", 0.5, 0.3333, 0.2438], ["C", 0.6667, 0.6667, 0.2438], ["C", 0.8333, 0.0, 0.2438], ["C", 0.6667, 0.1667, 0.2438], ["C", 0.8333, 0.5, 0.2438], ["C", 0.0, 0.8333, 0.2438], ["C", 0.0, 0.3333, 0.2438], ["H", 0.1667, 0.6667, 0.2681], ["H", 0.3333, 0.0, 0.2681], ["H", 0.1667, 0.1667, 0.2681], ["H", 0.3333, 0.5, 0.2681], ["H", 0.5, 0.8333, 0.2681], ["H", 0.5, 0.3333, 0.2681], ["H", 0.6667, 0.6667, 0.2681], ["H", 0.8333, 0.0, 0.2681], ["H", 0.6667, 0.1667, 0.2681], ["H", 0.8333, 0.5, 0.2681], ["H", 0.0, 0.8333, 0.2681], ["H", 0.0, 0.3333, 0.2681], ["O", 0.9962, 0.4885, 0.9627], ["Hf", 0.5001, 0.171, 0.9342], ["O", 0.3946, 0.5064, 0.827], ["Hf", 0.5309, 0.9962, 0.8707], ["O", 0.8567, 0.1979, 0.6619], ["O", 0.4812, 0.4936, 0.9625], ["O", 0.8805, 0.5008, 0.7169], ["Hf", 0.3063, 0.5018, 0.6929], ["O", 0.7658, 0.6879, 0.7735], ["O", 0.6581, 0.5617, 0.7117], ["Sc", 0.1708, 0.156, 0.6855], ["O", 0.738, 0.7137, 0.8347], ["O", 0.9534, 0.2515, 0.8116], ["O", 0.6573, 0.8474, 0.9641], ["O", 0.4375, 0.2919, 0.9072], ["O", 0.5465, 0.2687, 0.725], ["O", 0.127, 0.026, 0.8996], ["Hf", 0.731, 0.3412, 0.8653], ["O", 0.4919, 0.506, 0.6608], ["Hf", 0.9123, 0.3434, 0.6961], ["Hf", 0.5782, 0.837, 0.7499], ["Hf", 0.2775, 0.9717, 0.805], ["O", 0.6749, 0.8267, 0.6614], ["O", 0.3025, 0.7851, 0.8627], ["O", 0.6749, 0.3429, 0.6609], ["Sc", 0.9793, 0.9433, 0.749], ["O", 0.52, 0.6053, 0.8828], ["Sc", 0.0139, 0.6829, 0.6909], ["Hf", 0.6188, 0.1542, 0.752], ["O", 0.6958, 0.1617, 0.8428], ["Hf", 0.2723, 0.7741, 0.9342], ["Hf", 0.4123, 0.4019, 0.8696], ["O", 0.1855, 0.3358, 0.6603], ["O", 0.9477, 0.8014, 0.7149], ["O", 0.9036, 0.5063, 0.8418], ["Hf", 0.7875, 0.9894, 0.9347], ["Hf", 0.7508, 0.5143, 0.7518], ["O", 0.1046, 0.89, 0.7761], ["O", 0.0853, 0.753, 0.9012], ["O", 0.8398, 0.1725, 0.9619], ["O", 0.5, 0.7068, 0.7852], ["O", 0.7802, 0.199, 0.7252], ["O", 0.17, 0.5186, 0.8423], ["O", 0.5827, 0.3914, 0.8527], ["O", 0.0999, 0.8764, 0.8364], ["O", 0.6473, 0.3126, 0.9618], ["Hf", 0.3704, 0.835, 0.6927], ["O", 0.9994, 0.5117, 0.6614], ["O", 0.6247, 0.1861, 0.8976], ["O", 0.9468, 0.606, 0.7787], ["O", 0.1547, 0.3367, 0.9624], ["O", 0.4915, 0.952, 0.7293], ["Hf", 0.0593, 0.1455, 0.8799], ["O", 0.4746, 0.9948, 0.9615], ["O", 0.3051, 0.8088, 0.7957], ["O", 0.8759, 0.009, 0.8548], ["O", 0.1819, 0.575, 0.9128], ["Sc", 0.9159, 0.7907, 0.8078], ["O", 0.9142, 0.4151, 0.8954], ["O", 0.5821, 0.871, 0.8412], ["Hf", 0.1781, 0.3663, 0.8114], ["O", 0.2269, 0.2748, 0.779], ["Sc", 0.9749, 0.8234, 0.9345], ["O", 0.9329, 0.1729, 0.9094], ["O", 0.7619, 0.884, 0.7289], ["O", 0.4099, 0.1175, 0.7744], ["O", 0.2053, 0.244, 0.8457], ["Sc", 0.9285, 0.431, 0.801], ["Sc", 0.5816, 0.5875, 0.8017], ["O", 0.437, 0.6958, 0.7152], ["O", 0.8427, 0.6743, 0.9616], ["O", 0.3546, 0.3547, 0.7104], ["O", 0.1888, 0.829, 0.6628], ["Hf", 0.359, 0.2553, 0.7522], ["O", 0.8956, 0.9638, 0.7916], ["O", 0.3338, 0.1713, 0.9619], ["O", 0.3351, 0.6837, 0.9641], ["O", 0.3755, 0.9645, 0.9075], ["O", 0.4914, 0.9857, 0.662], ["O", 0.8296, 0.8494, 0.9084], ["O", 0.8463, 0.6768, 0.6609], ["Hf", 0.7926, 0.0463, 0.8164], ["O", 0.1605, 0.0976, 0.7284], ["O", 0.6562, 0.0158, 0.7789], ["O", 0.2158, 0.3411, 0.9004], ["Hf", 0.0837, 0.5857, 0.8733], ["O", 0.1894, 0.7388, 0.7189], ["Sc", 0.3689, 0.6994, 0.8262], ["Hf", 0.5412, 0.3715, 0.6874], ["Hf", 0.6901, 0.7947, 0.8726], ["O", 0.3869, 0.0515, 0.8463], ["O", 0.1359, 0.5073, 0.7832], ["Hf", 0.0258, 0.3739, 0.9311], ["O", 0.1554, 0.8272, 0.9617], ["O", 0.0066, 0.0026, 0.6623], ["O", 0.6321, 0.9258, 0.9003], ["O", 0.5372, 0.4337, 0.7698], ["O", 0.97, 0.9859, 0.9607], ["O", 0.3292, 0.6626, 0.6612], ["O", 0.1141, 0.4168, 0.7107], ["Hf", 0.2139, 0.9326, 0.8753], ["Hf", 0.7634, 0.7616, 0.6934], ["O", 0.3535, 0.1892, 0.6624], ["Sc", 0.3275, 0.3407, 0.9392], ["Sc", 0.1471, 0.6866, 0.7636], ["O", 0.7403, 0.34, 0.7762]]}, "structure_after_r2scan": {"lattice_angstrom": [[9.228, 5.328, 0.0], [-9.228, 5.328, 0.0], [0.0, 0.0, 43.902]], "sites_fractional": [["Si", 0.0034, 0.5028, 0.624], ["Si", 0.1736, 0.8361, 0.6248], ["Si", 0.0011, 0.9996, 0.6252], ["Si", 0.1688, 0.3342, 0.624], ["Si", 0.3351, 0.6679, 0.6235], ["Si", 0.3396, 0.1706, 0.6243], ["Si", 0.5012, 0.5038, 0.6237], ["Si", 0.6694, 0.8346, 0.6251], ["Si", 0.5029, 0.0014, 0.6249], ["Si", 0.6714, 0.3355, 0.6234], ["Si", 0.837, 0.6683, 0.6233], ["Si", 0.8384, 0.1716, 0.6257], ["C", 0.1699, 0.6689, 0.6098], ["C", 0.3372, 0.0035, 0.6104], ["C", 0.1695, 0.1672, 0.6107], ["C", 0.3344, 0.5014, 0.6098], ["C", 0.5026, 0.8343, 0.6104], ["C", 0.5037, 0.3371, 0.61], ["C", 0.6693, 0.6683, 0.61], ["C", 0.8357, 0.0024, 0.6111], ["C", 0.6696, 0.1675, 0.6106], ["C", 0.8367, 0.5019, 0.6095], ["C", 0.0048, 0.8353, 0.6105], ["C", 0.0039, 0.3361, 0.6101], ["Si", 0.167, 0.6669, 0.5669], ["Si", 0.3338, 0.0006, 0.5671], ["Si", 0.1668, 0.1664, 0.5672], ["Si", 0.3332, 0.5002, 0.5667], ["Si", 0.5006, 0.8335, 0.5672], ["Si", 0.5005, 0.3339, 0.5669], ["Si", 0.667, 0.6668, 0.5669], ["Si", 0.8336, 0.0005, 0.5676], ["Si", 0.6671, 0.1664, 0.5673], ["Si", 0.8339, 0.5002, 0.5667], ["Si", 0.0011, 0.8339, 0.5672], ["Si", 0.0006, 0.3337, 0.5671], ["C", 0.1667, 0.5, 0.5526], ["C", 0.3333, 0.8333, 0.5526], ["C", 0.1667, 1.0, 0.5526], ["C", 0.3333, 0.3333, 0.5526], ["C", 0.5, 0.6667, 0.5526], ["C", 0.5, 0.1667, 0.5526], ["C", 0.6667, 0.5, 0.5526], ["C", 0.8333, 0.8333, 0.5526], ["C", 0.6667, 1.0, 0.5526], ["C", 0.8333, 0.3333, 0.5526], ["C", 0.0, 0.6667, 0.5526], ["C", 0.0, 0.1667, 0.5526], ["Si", 0.1667, 0.5, 0.5095], ["Si", 0.3333, 0.8333, 0.5095], ["Si", 0.1667, 1.0, 0.5095], ["Si", 0.3333, 0.3333, 0.5095], ["Si", 0.5, 0.6667, 0.5095], ["Si", 0.5, 0.1667, 0.5095], ["Si", 0.6667, 0.5, 0.5095], ["Si", 0.8333, 0.8333, 0.5095], ["Si", 0.6667, 1.0, 0.5095], ["Si", 0.8333, 0.3333, 0.5095], ["Si", 0.0, 0.6667, 0.5095], ["Si", 0.0, 0.1667, 0.5095], ["C", 0.1667, 0.6667, 0.4951], ["C", 0.3333, 0.0, 0.4951], ["C", 0.1667, 0.1667, 0.4951], ["C", 0.3333, 0.5, 0.4951], ["C", 0.5, 0.8333, 0.4951], ["C", 0.5, 0.3333, 0.4951], ["C", 0.6667, 0.6667, 0.4951], ["C", 0.8333, 0.0, 0.4951], ["C", 0.6667, 0.1667, 0.4951], ["C", 0.8333, 0.5, 0.4951], ["C", 0.0, 0.8333, 0.4951], ["C", 0.0, 0.3333, 0.4951], ["Si", 0.1667, 0.6667, 0.4521], ["Si", 0.3333, 0.0, 0.4521], ["Si", 0.1667, 0.1667, 0.4521], ["Si", 0.3333, 0.5, 0.4521], ["Si", 0.5, 0.8333, 0.4521], ["Si", 0.5, 0.3333, 0.4521], ["Si", 0.6667, 0.6667, 0.4521], ["Si", 0.8333, 0.0, 0.4521], ["Si", 0.6667, 0.1667, 0.4521], ["Si", 0.8333, 0.5, 0.4521], ["Si", 0.0, 0.8333, 0.4521], ["Si", 0.0, 0.3333, 0.4521], ["C", 1.0, 0.5, 0.4379], ["C", 0.1667, 0.8333, 0.4379], ["C", 0.0, 0.0, 0.4379], ["C", 0.1667, 0.3333, 0.4379], ["C", 0.3333, 0.6667, 0.4379], ["C", 0.3333, 0.1667, 0.4379], ["C", 0.5, 0.5, 0.4379], ["C", 0.6667, 0.8333, 0.4379], ["C", 0.5, 1.0, 0.4379], ["C", 0.6667, 0.3333, 0.4379], ["C", 0.8333, 0.6667, 0.4379], ["C", 0.8333, 0.1667, 0.4379], ["Si", 1.0, 0.5, 0.3948], ["Si", 0.1667, 0.8333, 0.3948], ["Si", 0.0, 0.0, 0.3948], ["Si", 0.1667, 0.3333, 0.3948], ["Si", 0.3333, 0.6667, 0.3948], ["Si", 0.3333, 0.1667, 0.3948], ["Si", 0.5, 0.5, 0.3948], ["Si", 0.6667, 0.8333, 0.3948], ["Si", 0.5, 1.0, 0.3948], ["Si", 0.6667, 0.3333, 0.3948], ["Si", 0.8333, 0.6667, 0.3948], ["Si", 0.8333, 0.1667, 0.3948], ["C", 0.1667, 0.6667, 0.3804], ["C", 0.3333, 0.0, 0.3804], ["C", 0.1667, 0.1667, 0.3804], ["C", 0.3333, 0.5, 0.3804], ["C", 0.5, 0.8333, 0.3804], ["C", 0.5, 0.3333, 0.3804], ["C", 0.6667, 0.6667, 0.3804], ["C", 0.8333, 0.0, 0.3804], ["C", 0.6667, 0.1667, 0.3804], ["C", 0.8333, 0.5, 0.3804], ["C", 0.0, 0.8333, 0.3804], ["C", 0.0, 0.3333, 0.3804], ["H", 0.1667, 0.6667, 0.3561], ["H", 0.3333, 0.0, 0.3561], ["H", 0.1667, 0.1667, 0.3561], ["H", 0.3333, 0.5, 0.3561], ["H", 0.5, 0.8333, 0.3561], ["H", 0.5, 0.3333, 0.3561], ["H", 0.6667, 0.6667, 0.3561], ["H", 0.8333, 0.0, 0.3561], ["H", 0.6667, 0.1667, 0.3561], ["H", 0.8333, 0.5, 0.3561], ["H", 0.0, 0.8333, 0.3561], ["H", 0.0, 0.3333, 0.3561], ["Si", 0.9967, 0.4962, 0.9991], ["Si", 0.1614, 0.8303, 0.0005], ["Si", 0.9914, 0.9959, 0.9989], ["Si", 0.1612, 0.333, 0.001], ["Si", 0.3312, 0.6667, 0.0012], ["Si", 0.3302, 0.1652, 0.0002], ["Si", 0.4955, 0.4982, 0.9995], ["Si", 0.6604, 0.8307, 0.0012], ["Si", 0.495, 0.9968, 0.9996], ["Si", 0.6615, 0.3293, 0.999], ["Si", 0.8297, 0.664, 0.9985], ["Si", 0.8309, 0.1656, 0.9999], ["C", 0.1621, 0.6645, 0.0142], ["C", 0.3289, 0.9978, 0.0139], ["C", 0.1616, 0.1639, 0.0131], ["C", 0.3296, 0.499, 0.0145], ["C", 0.4962, 0.8329, 0.0151], ["C", 0.497, 0.3316, 0.0142], ["C", 0.6636, 0.6643, 0.0136], ["C", 0.8296, 0.9987, 0.0145], ["C", 0.6632, 0.1638, 0.0136], ["C", 0.8295, 0.4969, 0.0128], ["C", 0.9963, 0.8322, 0.0137], ["C", 0.9957, 0.3314, 0.0148], ["Si", 0.1655, 0.666, 0.0573], ["Si", 0.3326, 0.9996, 0.0572], ["Si", 0.1655, 0.1658, 0.0569], ["Si", 0.3328, 0.4999, 0.0574], ["Si", 0.4994, 0.8337, 0.0576], ["Si", 0.4998, 0.3332, 0.0571], ["Si", 0.6662, 0.6658, 0.0569], ["Si", 0.833, 0.0, 0.0573], ["Si", 0.666, 0.1659, 0.0569], ["Si", 0.8325, 0.4993, 0.0565], ["Si", 0.9992, 0.8333, 0.057], ["Si", 0.9991, 0.333, 0.0574], ["C", 0.1667, 0.5, 0.0716], ["C", 0.3333, 0.8333, 0.0716], ["C", 0.1667, 1.0, 0.0716], ["C", 0.3333, 0.3333, 0.0716], ["C", 0.5, 0.6667, 0.0716], ["C", 0.5, 0.1667, 0.0716], ["C", 0.6667, 0.5, 0.0716], ["C", 0.8333, 0.8333, 0.0716], ["C", 0.6667, 1.0, 0.0716], ["C", 0.8333, 0.3333, 0.0716], ["C", 0.0, 0.6667, 0.0716], ["C", 0.0, 0.1667, 0.0716], ["Si", 0.1667, 0.5, 0.1147], ["Si", 0.3333, 0.8333, 0.1147], ["Si", 0.1667, 1.0, 0.1147], ["Si", 0.3333, 0.3333, 0.1147], ["Si", 0.5, 0.6667, 0.1147], ["Si", 0.5, 0.1667, 0.1147], ["Si", 0.6667, 0.5, 0.1147], ["Si", 0.8333, 0.8333, 0.1147], ["Si", 0.6667, 1.0, 0.1147], ["Si", 0.8333, 0.3333, 0.1147], ["Si", 0.0, 0.6667, 0.1147], ["Si", 0.0, 0.1667, 0.1147], ["C", 0.1667, 0.6667, 0.1291], ["C", 0.3333, 0.0, 0.1291], ["C", 0.1667, 0.1667, 0.1291], ["C", 0.3333, 0.5, 0.1291], ["C", 0.5, 0.8333, 0.1291], ["C", 0.5, 0.3333, 0.1291], ["C", 0.6667, 0.6667, 0.1291], ["C", 0.8333, 0.0, 0.1291], ["C", 0.6667, 0.1667, 0.1291], ["C", 0.8333, 0.5, 0.1291], ["C", 0.0, 0.8333, 0.1291], ["C", 0.0, 0.3333, 0.1291], ["Si", 0.1667, 0.6667, 0.1721], ["Si", 0.3333, 0.0, 0.1721], ["Si", 0.1667, 0.1667, 0.1721], ["Si", 0.3333, 0.5, 0.1721], ["Si", 0.5, 0.8333, 0.1721], ["Si", 0.5, 0.3333, 0.1721], ["Si", 0.6667, 0.6667, 0.1721], ["Si", 0.8333, 0.0, 0.1721], ["Si", 0.6667, 0.1667, 0.1721], ["Si", 0.8333, 0.5, 0.1721], ["Si", 0.0, 0.8333, 0.1721], ["Si", 0.0, 0.3333, 0.1721], ["C", 1.0, 0.5, 0.1863], ["C", 0.1667, 0.8333, 0.1863], ["C", 0.0, 0.0, 0.1863], ["C", 0.1667, 0.3333, 0.1863], ["C", 0.3333, 0.6667, 0.1863], ["C", 0.3333, 0.1667, 0.1863], ["C", 0.5, 0.5, 0.1863], ["C", 0.6667, 0.8333, 0.1863], ["C", 0.5, 1.0, 0.1863], ["C", 0.6667, 0.3333, 0.1863], ["C", 0.8333, 0.6667, 0.1863], ["C", 0.8333, 0.1667, 0.1863], ["Si", 1.0, 0.5, 0.2294], ["Si", 0.1667, 0.8333, 0.2294], ["Si", 0.0, 0.0, 0.2294], ["Si", 0.1667, 0.3333, 0.2294], ["Si", 0.3333, 0.6667, 0.2294], ["Si", 0.3333, 0.1667, 0.2294], ["Si", 0.5, 0.5, 0.2294], ["Si", 0.6667, 0.8333, 0.2294], ["Si", 0.5, 1.0, 0.2294], ["Si", 0.6667, 0.3333, 0.2294], ["Si", 0.8333, 0.6667, 0.2294], ["Si", 0.8333, 0.1667, 0.2294], ["C", 0.1667, 0.6667, 0.2438], ["C", 0.3333, 0.0, 0.2438], ["C", 0.1667, 0.1667, 0.2438], ["C", 0.3333, 0.5, 0.2438], ["C", 0.5, 0.8333, 0.2438], ["C", 0.5, 0.3333, 0.2438], ["C", 0.6667, 0.6667, 0.2438], ["C", 0.8333, 0.0, 0.2438], ["C", 0.6667, 0.1667, 0.2438], ["C", 0.8333, 0.5, 0.2438], ["C", 0.0, 0.8333, 0.2438], ["C", 0.0, 0.3333, 0.2438], ["H", 0.1667, 0.6667, 0.2681], ["H", 0.3333, 0.0, 0.2681], ["H", 0.1667, 0.1667, 0.2681], ["H", 0.3333, 0.5, 0.2681], ["H", 0.5, 0.8333, 0.2681], ["H", 0.5, 0.3333, 0.2681], ["H", 0.6667, 0.6667, 0.2681], ["H", 0.8333, 0.0, 0.2681], ["H", 0.6667, 0.1667, 0.2681], ["H", 0.8333, 0.5, 0.2681], ["H", 0.0, 0.8333, 0.2681], ["H", 0.0, 0.3333, 0.2681], ["O", 0.0051, 0.4864, 0.962], ["Hf", 0.4984, 0.1643, 0.9345], ["O", 0.4024, 0.4909, 0.8268], ["Hf", 0.5261, 0.9856, 0.8706], ["O", 0.8538, 0.1943, 0.6623], ["O", 0.4794, 0.4876, 0.9628], ["O", 0.8669, 0.4898, 0.7125], ["Hf", 0.3075, 0.5002, 0.6936], ["O", 0.7924, 0.6722, 0.779], ["O", 0.6534, 0.5548, 0.7126], ["Sc", 0.1703, 0.1521, 0.6859], ["O", 0.731, 0.701, 0.8369], ["O", 0.9569, 0.2425, 0.8132], ["O", 0.6549, 0.8397, 0.9645], ["O", 0.4259, 0.2796, 0.9066], ["O", 0.541, 0.2557, 0.7243], ["O", 0.1235, 0.0161, 0.9008], ["Hf", 0.7422, 0.3325, 0.865], ["O", 0.4907, 0.5036, 0.6617], ["Hf", 0.9154, 0.3418, 0.6959], ["Hf", 0.5755, 0.834, 0.7509], ["Hf", 0.2715, 0.9483, 0.8034], ["O", 0.6697, 0.8227, 0.6622], ["O", 0.303, 0.7764, 0.8614], ["O", 0.6717, 0.3413, 0.6607], ["Sc", 0.9758, 0.9323, 0.7495], ["O", 0.5181, 0.5906, 0.885], ["Sc", 0.0135, 0.681, 0.6897], ["Hf", 0.6205, 0.1508, 0.7515], ["O", 0.6965, 0.1486, 0.8434], ["Hf", 0.2657, 0.7625, 0.934], ["Hf", 0.425, 0.3925, 0.8688], ["O", 0.1778, 0.3338, 0.662], ["O", 0.9386, 0.7878, 0.7157], ["O", 0.9138, 0.4922, 0.8393], ["Hf", 0.7829, 0.9813, 0.9353], ["Hf", 0.7639, 0.5122, 0.751], ["O", 0.0927, 0.8998, 0.7807], ["O", 0.0874, 0.7466, 0.9011], ["O", 0.841, 0.1668, 0.9621], ["O", 0.5115, 0.7012, 0.7861], ["O", 0.7931, 0.2021, 0.7271], ["O", 0.1823, 0.5062, 0.8439], ["O", 0.5958, 0.3882, 0.8534], ["O", 0.0973, 0.8548, 0.8377], ["O", 0.6445, 0.3083, 0.9617], ["Hf", 0.3713, 0.8365, 0.6917], ["O", 0.0033, 0.5098, 0.6613], ["O", 0.6203, 0.1806, 0.897], ["O", 0.9796, 0.579, 0.7681], ["O", 0.1554, 0.332, 0.9633], ["O", 0.498, 0.9525, 0.7281], ["Hf", 0.0526, 0.1328, 0.8813], ["O", 0.4797, 0.996, 0.9618], ["O", 0.2985, 0.7848, 0.7921], ["O", 0.8822, 0.9899, 0.852], ["O", 0.1834, 0.5693, 0.9119], ["Sc", 0.9169, 0.8194, 0.8133], ["O", 0.9179, 0.4112, 0.8946], ["O", 0.5802, 0.8604, 0.8417], ["Hf", 0.1829, 0.3452, 0.8135], ["O", 0.2309, 0.241, 0.7839], ["Sc", 0.9763, 0.8199, 0.9347], ["O", 0.9154, 0.1595, 0.9077], ["O", 0.7519, 0.8676, 0.73], ["O", 0.4085, 0.1017, 0.7741], ["O", 0.2119, 0.2331, 0.8499], ["Sc", 0.9406, 0.4226, 0.7982], ["Sc", 0.5914, 0.5763, 0.8017], ["O", 0.4195, 0.6865, 0.7192], ["O", 0.8429, 0.6724, 0.9617], ["O", 0.3499, 0.3493, 0.7115], ["O", 0.1875, 0.8302, 0.6623], ["Hf", 0.36, 0.2439, 0.7529], ["O", 0.8739, 0.956, 0.7893], ["O", 0.3344, 0.1692, 0.9621], ["O", 0.334, 0.6812, 0.9642], ["O", 0.3732, 0.9547, 0.9075], ["O", 0.4922, 0.9886, 0.6618], ["O", 0.8286, 0.8452, 0.9084], ["O", 0.8441, 0.6744, 0.6609], ["Hf", 0.7853, 0.0408, 0.8169], ["O", 0.158, 0.0899, 0.7286], ["O", 0.6471, 0.0113, 0.78], ["O", 0.1875, 0.3253, 0.9043], ["Hf", 0.0907, 0.581, 0.8718], ["O", 0.1906, 0.7447, 0.717], ["Sc", 0.3682, 0.6832, 0.8244], ["Hf", 0.5387, 0.3658, 0.6877], ["Hf", 0.6819, 0.7821, 0.8739], ["O", 0.383, 0.0383, 0.845], ["O", 0.1622, 0.485, 0.7849], ["Hf", 0.0284, 0.3627, 0.9301], ["O", 0.1557, 0.824, 0.9618], ["O", 0.0066, 0.0004, 0.6627], ["O", 0.6256, 0.9153, 0.9006], ["O", 0.5419, 0.4267, 0.7689], ["O", 0.9694, 0.9819, 0.9608], ["O", 0.3331, 0.6628, 0.662], ["O", 0.1203, 0.4373, 0.7139], ["Hf", 0.2134, 0.9277, 0.8753], ["Hf", 0.7569, 0.7516, 0.6934], ["O", 0.3515, 0.1875, 0.6626], ["Sc", 0.3253, 0.3379, 0.9392], ["Sc", 0.1759, 0.6395, 0.7566], ["O", 0.7425, 0.3376, 0.7766]]}, "definitions": "The barrier for holes is the channel's valence edge less the insulator's, and that for electrons is the insulator's conduction edge less the channel's. By our own rule, the glass's valence edge passes over one filled level for every 20 anions, which in oxides usually puts it 0.2 to 0.7 eV under the highest, and with nitrogen can put it further. Its conduction edge passes over up to as many empty levels that are spread over fewer than ten atoms.", "run_times": ["r²SCAN and HSE06 on the channel's crystal (8 atoms): 8 s on 16 vCPUs (Intel Xeon).", "melt, quench and vibrations of the glass with PET-MAD, 6 runs (97 atoms): 1,925 to 2,149 s each on 4 vCPUs (AMD EPYC).", "r²SCAN relaxation of the glass in the DFT code, 6 runs (97 atoms): 108 to 354 s each on 16 vCPUs (AMD EPYC, Intel Xeon).", "levels of the glass in the DFT code, once with HSE06 and twice with dielectric-dependent PBE0, 6 runs (97 atoms): 325 to 1,279 s each on 16 vCPUs (AMD EPYC, Intel Xeon).", "melt and quench of the insulator on the channel with PET-MAD, 10 runs (274 atoms): 1,068 to 1,601 s each on 16 vCPUs (AMD EPYC).", "r²SCAN relaxation of the stack in the DFT code, 10 runs (370 atoms): 255 to 606 s each on 16 vCPUs (Intel Xeon)."]}